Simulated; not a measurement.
{"formula": "NaCl", "space_group": "Fm-3m", "property": "relaxed structure and ground state", "method": {"name": "r²SCAN", "program": "VASP 6.6.1", "in_general": "The crystal is relaxed with density functional theory in VASP, a plane-wave PAW code, using r²SCAN, a meta-GGA functional, with spin. DFT starts from a learned potential's guess (PET-MAD or PET-OMat) where that lies near the starting structure, and from the starting structure too where the guess goes far. A few collinear magnetic orders are tried wherever a moment survives, and the relaxation keeps the starting symmetry unless such an order lowers it. All this is at 0 K, for perfectly ordered crystals, without zero-point energy, spin–orbit coupling, a Hubbard U or long-range dispersion forces. VASP gives the energies, forces and stresses, and our own optimiser moves the atoms and the cell, with the stress corrected for the finite cutoff."}, "values": {"volume_Å3_per_atom": 21.86, "density_g_per_cm3": 2.22, "formation_energy_eV_per_atom": -2.103, "cohesive_energy_eV_per_atom": 3.28, "band_gap_eV": 6.03, "least_direct_gap_eV": 6.03, "magnetic_order": "none"}, "structure": {"cell": {"a": 5.592}, "sites": [["Na", "4a", 0, 0, 0], ["Cl", "4b", 0.5, 0.5, 0.5]], "relaxed_in": "r²SCAN", "starting_structure": "a measured one from the Crystallography Open Database", "before_relaxation": {"space_group": "Fm-3m", "cell": {"a": 5.639}, "sites": [["Na", "4a", 0, 0, 0], ["Cl", "4b", 0.5, 0.5, 0.5]]}}, "measured": ["Measured at 295 K: a = 5.639 Å (Jürgens et al., Inorganic Chemistry, 2000; COD 4300180). The relaxed volume is 2.5% smaller."], "notes_on_the_results": {"notes": ["Relaxed NaCl: space group Fm-3m, 2 atoms in the primitive cell, 21.86 Å³ per atom, 2.22 g/cm³", "Neighbours: Na has 6 Cl at 2.80 Å [NaCl₆ octahedron]. Cl has 6 Na at 2.80 Å. The shortest Na–Na distance is 3.95 Å.", "Formation energy: −2.103 eV per atom, from bcc Na (space group Im-3m) and Cl₂ molecules.", "Cohesive energy: 3.28 eV per atom, from free atoms. The elements' own are Na 1.08, Cl 1.28.", "Magnetism: no moments survive from a start with parallel spins.", "Band gap (r²SCAN): 6.03 eV, direct, at Γ."]}, "run_times": {"this_calculation": ["VASP, r²SCAN single point, 2 runs (2 atoms): 15 s (5×5×5 k-mesh, spin-polarised, light settings) and 17 s (432 k-points) on 4 vCPUs (AMD EPYC).", "The learned potential PET-OMat, finite-difference Hessian to precondition DFT's relaxation (2 atoms): 16 s on 4 vCPUs (AMD EPYC).", "VASP, r²SCAN relaxation (2 atoms, 5×5×5 k-mesh, 3 steps): 43 s on 4 vCPUs (AMD EPYC).", "VASP, r²SCAN single point with band energies (2 atoms, 6×6×6 k-mesh, bands at 70 k-points): 42 s on 4 vCPUs (AMD EPYC).", "Together these used 8.9 vCPU-minutes."]}}